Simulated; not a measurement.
{"formula": "ScCrMn", "space_group": "Amm2", "property": "relaxed structure and formation energy", "method": {"name": "r²SCAN", "program": "dft", "known_error": "On magnetic metals in our tests, it missed measured formation enthalpies by 0.08 eV per atom and volumes by 2% on average. Its competing phases and elements may have used any of our builds. Put on one zero, their energies agreed within 0.13 meV per atom in nine of ten, but about one magnetic run in fifty ended in another state."}, "notes": ["A learned potential took the relaxation's first steps, and DFT finished it. No distortion of lower symmetry was looked for, except any that an order of spins or orbitals brings, so the crystal may be unstable against one.", "The hull is built from a list of measured and predicted phases of these elements, in the same method. Most of those were relaxed by a learned potential and then loosely by DFT, which in a few left the potential's cell as it was.", "In our tests the cohesive energies of 22 transition metals missed by 0.4 eV per atom on average, and a compound carries its elements' errors in proportion.", "The states at the Fermi level are averaged over about 0.1 eV.", "A label such as Sc1 counts that element's sites, in the structure's order.", "Our list of phases has no other structure of this formula, so none was compared.", "r²SCAN puts the magnetic metals Cr, Fe and Co too low in energy beside many of their compounds, so one that has been made can seem unstable, most of all where that element is among its competing phases. In our tests, the formation energies of CoSb, Co₂P, Zr₂Co, HfCo₂, FeGe, FeSi and Cr₃Si lay about 0.1 to 0.2 eV per atom above measured ones, but those of Pt's alloys with Cr or Fe (CrPt₃, FePt, FePt₃ and Fe₃Pt) lay about as far below.", "r²SCAN can give a metal moments that are too large, or that the real one lacks, and can choose the wrong order.", "r²SCAN's large moments on Cr or Mn made several metals' volumes over 5% too large in our tests."], "caution": "Some of these results are doubtful; see the notes after them.", "structure": {"cell": {"a": 8.544, "b": 5.302, "c": 9.301}, "sites": [["Sc", "4c", 0.1845, 0, 0], ["Sc", "4c", 0.3106, 0, 0.3263], ["Cr", "4c", 0.2525, 0, 0.6609], ["Cr", "4d", 0, 0.2348, 0.2511], ["Mn", "2a", 0, 0, 0.4985], ["Mn", "2b", 0.5, 0, 0.8269], ["Mn", "4e", 0.5, 0.2401, 0.0738]], "relaxed_in": "r²SCAN", "before_relaxation": {"source": "a calculated one from the Materials Project", "space_group": "Amm2", "cell": {"a": 7.987, "b": 4.994, "c": 8.636}, "sites": [["Sc", "4c", 0.1913, 0, 0], ["Sc", "4c", 0.316, 0, 0.3341], ["Cr", "4c", 0.254, 0, 0.6656], ["Cr", "4d", 0, 0.2455, 0.2526], ["Mn", "2a", 0, 0, 0.496], ["Mn", "2b", 0.5, 0, 0.8385], ["Mn", "4e", 0.5, 0.2441, 0.0817]]}}, "values": {"formation_energy_eV_per_atom": -0.025, "energy_above_hull_meV_per_atom": 44, "cohesive_energy_eV_per_atom": 3.61, "band_gap_eV": 0.0, "states_at_fermi_level_per_eV_per_atom": 0.78, "unenhanced_sommerfeld_coefficient_mJ_per_K2_per_mol_of_atoms": 1.83, "density_g_per_cm3": 4.79, "volume_Å3_per_atom": 17.56, "magnetic_order": "antiferromagnetic", "kind_of_order_is_decided_in_this_method": true, "net_moment_μB_per_formula_unit": 0.0, "dimensions_of_bonding": 3, "is_polar": true, "nearest_neighbours_Å": {"Cr–Cr": 2.49, "Mn–Mn": 2.55, "Cr–Mn": 2.62, "Sc–Cr": 3.01, "Sc–Mn": 3.06}, "neighbours": {"Sc1": "5 Mn (2 at 3.06, 2 at 3.08 and 1 at 3.14 Å), 7 Cr at 3.08 to 3.21 Å and 4 Sc (1 at 3.15, 1 at 3.22 and 2 at 3.29 Å)", "Sc2": "5 Cr (2 at 3.01, 2 at 3.10 and 1 at 3.15 Å), 7 Mn at 3.10 to 3.13 Å and 4 Sc (1 at 3.22, 1 at 3.24 and 2 at 3.29 Å)", "Cr1": "4 Mn (1 at 2.62, 1 at 2.63 and 2 at 2.65 Å), 2 Cr at 2.71 Å and 6 Sc (4 at 3.10, 1 at 3.15 and 1 at 3.21 Å) [icosahedron]", "Cr2": "4 Cr (1 at 2.49, 2 at 2.71 and 1 at 2.81 Å), 2 Mn at 2.62 and 2.74 Å and 6 Sc (2 at 3.01, 2 at 3.08 and 2 at 3.13 Å) [icosahedron]", "Mn1": "6 Cr (2 at 2.62, 2 at 2.63 and 2 at 2.74 Å) and 6 Sc (4 at 3.08 and 2 at 3.10 Å) [icosahedron]", "Mn2 and Mn3": "2 Cr at 2.62 to 2.65 Å, 4 Mn at 2.55 to 2.76 Å and 6 Sc at 3.06 to 3.14 Å [icosahedron]"}, "lowest_mixture_of_other_formulas": [{"formula": "ScMn2", "space_group": "Fd-3m", "share_of_atoms": 0.5, "formation_energy_eV_per_atom": -0.138, "structure_is_by_analogy": true}, {"formula": "Cr", "share_of_atoms": 0.333}, {"formula": "Sc", "share_of_atoms": 0.167}], "energy_above_that_mixture_meV_per_atom": 44}, "notes_on_the_results": {"notes": ["The formation energy is relative to hcp Sc (ferromagnetic in r²SCAN, unlike the real metal; the moments lower that metal by about 40 meV per Sc atom), antiferromagnetic bcc Cr and antiferromagnetic δ-Mn (lower in r²SCAN than its usual form).", "In its magnetic order, a distortion strains the crystal by up to 1.1% and shifts atoms by up to 0.08 Å, which is averaged out in the structure that is given."]}, "run_times": {"relaxation_and_ground_state": ["The learned potential PET-OMat, first guess at the structure, which DFT may not use (12 atoms): 20 s on 4 vCPUs (Intel Xeon).", "r²SCAN single point, 4 runs (12 atoms, spin-polarised): from 79 s to 3.2 min (both of those: 180 k-points, light settings) on 4 vCPUs (Intel Xeon), summing to 8.8 min.", "r²SCAN relaxation, 10 runs (spin-polarised): from 20 s (12 atoms, 180 k-points, 2 steps) to 2.5 min (24 atoms, 90 k-points, 8 steps) on 16 vCPUs (Intel Xeon), summing to 16 min.", "r²SCAN single point, 28 runs (12 atoms, 180 k-points, spin-polarised, light settings): 31 to 95 s each on 4 vCPUs (Intel Xeon), summing to 22 min.", "r²SCAN single point, 60 runs (spin-polarised): from 14 s (12 atoms, 180 k-points, light settings) to 2.1 min (24 atoms, 240 k-points) on 16 vCPUs, summing to 33 min.", "r²SCAN single point with band energies (24 atoms, 224 k-points, bands at 174 k-points, spin-polarised): 3.6 min on 16 vCPUs (Intel Xeon).", "Together these used 16 vCPU-hours."]}}